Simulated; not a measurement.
{"formula": "SrY2F8", "space_group": "C2", "property": "electric field gradients and quadrupole couplings", "method": {"name": "r²SCAN", "program": "dft", "known_error": "In our tests on 74 crystals, 83 quadrupole couplings of various elements lay typically 10% from the measured ones, and within 25% four times in five, though small ones can be far off."}, "notes": ["The gradients are for atoms at rest. Vzz is the tensor's principal value of largest size. A coupling is the size of eQVzz/h, for the isotope's tabulated quadrupole moment Q (Stone, IAEA, INDC(NDS)-0833, 2021). A site's number counts its element's sites in the structure's order.", "The remaining notes are on the crystal's structure and ground state.", "The gap of a halide in r²SCAN is typically 25 to 35% too narrow, by our tests."], "caution": "Some of these results are doubtful; see the notes after them.", "structure": {"cell": {"a": 13.109, "b": 4.208, "c": 5.584, "beta": 112.61}, "sites": [["Sr", "2a", 0, 0, 0], ["Y", "4c", 0.1596, 0.5064, 0.6699], ["F", "4c", 0.0129, 0.4846, 0.2731], ["F", "4c", 0.0982, 0.9902, 0.6778], ["F", "4c", 0.1889, 0.8231, 0.3579], ["F", "4c", 0.1965, 0.3167, 0.0711]], "relaxed_in": "r²SCAN", "starting_structure": "a calculated one from the Alexandria database"}, "values": {"sites": {"Sr": {"Vzz_1e21_V_per_m2": 3.28, "asymmetry": 0.31, "Vzz_axis": "at 80° to its shortest bond (to F)", "isotope": "87Sr", "quadrupole_coupling_size_MHz": 24.2, "highest_NQR_line_MHz": 4.0}, "Y": {"Vzz_1e21_V_per_m2": 6.08, "asymmetry": 0.37}, "F1": {"Vzz_1e21_V_per_m2": 2.53, "asymmetry": 0.98}, "F2": {"Vzz_1e21_V_per_m2": 4.83, "asymmetry": 0.89}, "F3": {"Vzz_1e21_V_per_m2": -3.8, "asymmetry": 0.5}, "F4": {"Vzz_1e21_V_per_m2": -4.66, "asymmetry": 0.86}}}, "ground_state": {"method": "r²SCAN", "program": "dft", "energy_above_hull_meV_per_atom": 61, "magnetic_order": "none"}, "notes_on_the_results": {"notes": ["Where the asymmetry is near 1, Vzz's sign and axis say little.", "The remaining notes are on the crystal's structure and ground state.", "Another structure of this formula, one built by analogy with a form of BaY₂F₈, in space group C2/m, lies 38 meV per atom below the crystal."]}, "run_times": {"this_property": ["r²SCAN single point with electric field gradients (11 atoms, 315 k-points): 40 s on 4 vCPUs (Intel Xeon)."]}}